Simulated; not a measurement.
{"formula": "CuRhO2", "space_group": "P6_3/mmc", "property": "effective masses", "method": {"name": "r²SCAN without spin–orbit coupling or phonons, as the bare bands' conductivity masses, averaged over each edge's carriers at 300 K", "program": "The DFT code and BoltzTraP2 26.3.1", "known_error": "We have no test on the edges of a gap that may lie between d levels, whose masses depend strongly on the functional."}, "notes": ["A carrier's mass is the harmonic mean over directions.", "The distance to the next band is the least at one k-point, among the states within 0.1 eV of the edge.", "Coordinates of k are in the reciprocal axes of the conventional cell.", "The remaining notes are on the crystal's structure and ground state.", "r²SCAN puts Cu's and Ag's filled d levels too high, so such a compound's gap is typically 0.8 to 1.5 eV too narrow, and can close."], "caution": "Some of these results are doubtful; see the notes after them.", "values": {"electron_mass_mₑ": 0.61, "electron_masses_by_direction_mₑ": {"in the ab plane": 0.64, "along c": 0.55}, "electron_density_of_states_mass_mₑ": 2.1, "effective_density_of_conduction_states_at_300_K_per_cm3": 7.5e+19, "conduction_bottom_at": "near k = (0.32, 0, 0)", "distance_to_the_next_conduction_band_eV": 0.83, "hole_mass_mₑ": 2.4, "hole_masses_by_direction_mₑ": {"in the ab plane": 1.8, "along c": 6.8}, "hole_density_of_states_mass_mₑ": 6.1, "effective_density_of_valence_states_at_300_K_per_cm3": 3.8e+20, "valence_top_at": "H", "distance_to_the_next_valence_band_eV": 0.0}, "structure": {"cell": {"a": 3.085, "c": 11.351}, "sites": [["Cu", "2c", "1/3", "2/3", 0.25], ["Rh", "2a", 0, 0, 0], ["O", "4f", "1/3", "2/3", 0.0892]], "relaxed_in": "r²SCAN", "starting_structure": "a calculated one from the Open Quantum Materials Database"}, "ground_state": {"method": "r²SCAN", "program": "dft", "energy_above_hull_meV_per_atom": 0, "magnetic_order": "none"}, "notes_on_the_results": {"notes": ["Two bands meet at the valence top.", "The gap of these bands, 1.00 eV, is well under HSE06's with spin–orbit coupling, 2.23, but HSE06 can overstate the gaps of such compounds, so either may be the nearer."]}, "run_times": {"this_property": ["r²SCAN single point with band energies, 4 runs (8 atoms, 128 k-points): from 4 s (bands at 1 k-point) to 12 s (bands at 222 k-points) on 4 vCPUs (AMD EPYC), summing to 36 s.", "r²SCAN single point with band energies, 2 runs (8 atoms, 128 k-points, bands at 320 k-points): 8 to 9 s each on 16 vCPUs (AMD EPYC).", "BoltzTraP2, band interpolation and Boltzmann transport (8 atoms, 5 bands, 490 irreducible k-points): 12 s on 4 vCPUs (Intel Xeon).", "Together these used 7.7 vCPU-minutes."]}}